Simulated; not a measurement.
{"formula": "ZrO(SeO4)", "space_group": "C2/c", "property": "electronic permittivity and Born charges", "method": {"name": "HSE06 perturbation theory, with the ions held, on the structure from r²SCAN", "program": "dft", "known_error": "In our tests of HSE06 on 19 crystals without moments, the electronic permittivity was typically 2% from the measured one, and at worst 35% too low."}, "notes": ["The indices and the reflectance, at normal incidence, hold well below the gap and above the vibrations, and the polarisability is by Clausius and Mossotti's relation. A single permittivity is a mean over directions, and the single index and the reflectance follow from the mean electronic permittivity. The principal indices are listed lowest first, and the birefringence is their spread.", "Tensors have x along a and y in the plane of a and b, and a Born tensor is that of the atom at its site's listed position, with a row for each direction of the field. An element's sites are numbered in the structure's order.", "The structure's stability wasn't tested in HSE06.", "The remaining notes are on the crystal's structure and ground state.", "The gap in r²SCAN is typically 20 to 30% too narrow, by our tests."], "structure": {"cell": {"a": 7.976, "b": 7.741, "c": 7.705, "beta": 119.19}, "sites": [["Zr", "4a", 0, 0, 0], ["Se", "4e", 0, 0.3872, 0.25], ["O", "4e", 0, 0.9394, 0.25], ["O", "8f", -0.0093, 0.2697, 0.067], ["O", "8f", 0.1888, 0.5109, 0.3402]], "relaxed_in": "r²SCAN", "starting_structure": "a calculated one from the Alexandria database"}, "values": {"electronic_permittivity": 3.23, "refractive_index": 1.8, "principal_refractive_indices": [1.7, 1.73, 1.95], "birefringence": 0.25, "reflectance_below_the_gap": 0.081, "electronic_polarisability_Å3_per_formula_unit": 10.6, "electronic_permittivity_tensor": [[3.18, 0, -0.34], [0, 2.89, 0], [-0.34, 0, 3.62]], "born_charges_e": [{"site": "Zr", "mean": 6.0, "tensor": [[5.95, -0.09, -1.32], [-1.18, 4.47, -0.31], [-1.42, 0.32, 7.58]]}, {"site": "Se", "mean": 3.95, "tensor": [[4.1, 0, 0.29], [0, 3.94, 0], [0.38, 0, 3.8]]}, {"site": "O1", "mean": -3.03, "tensor": [[-2.53, 0, 2.27], [0, -1.25, 0], [2.3, 0, -5.31]]}, {"site": "O2", "mean": -1.7, "tensor": [[-1.16, 0.51, 0.29], [0.44, -2.37, -0.68], [0.28, -0.91, -1.58]]}, {"site": "O3", "mean": -1.76, "tensor": [[-2.6, -0.48, -0.91], [-0.78, -1.21, -0.37], [-0.9, -0.2, -1.45]]}]}, "ground_state": {"method": "r²SCAN", "program": "dft", "energy_above_hull_meV_per_atom": 65, "magnetic_order": "none"}, "run_times": {"this_property": ["HSE06 single point (14 atoms, 18 k-points): 15 s on 16 vCPUs (AMD EPYC).", "HSE06 DFPT permittivity and Born charges with their ground state, 2 runs (14 atoms): 9.4 min (18 k-points) and 13 min (45 k-points) on 16 vCPUs.", "Together these used 5.9 vCPU-hours."]}}